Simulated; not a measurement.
{"material": "amorphous C₄₃H₃₂B₂₅ at 2.374 g/cm³", "nominal_atomic_percent": {"B": 25.0, "C": 43.0, "H": 32.0}, "how_its_cells_were_made": "Learned potentials (NEPs) cooled 6 melts of about 130 atoms (starting temperature 3800 to 4000 K) at 140 to 560 K/ps, at the stated density. Of several coolings of each, the amorphous one of lowest energy was annealed by the learned potential PET-MAD. The amorphous ones were 6 from NEP89. VASP, in r²SCAN+rVV10 without spin, then relaxed each glass's atoms at 0 K. Springs hindered gas molecules from forming while it was hot. The density is an input. So fast a quench leaves far more dangling bonds than a real film has, and the composition may really crystallise or unmix.", "cell": "Number 2 of 6. One cell's values scatter about the glass's.", "atoms_in_the_cell": {"B": 33, "C": 56, "H": 41}, "structure": {"method": "A learned potential's quench, last relaxed in r²SCAN+rVV10 by our DFT code.", "cubic_cell_side_angstrom": 9.081, "positions_angstrom": {"B": [[6.25, 8.74, 4.83], [2.75, 8.0, 7.42], [3.55, 8.41, 4.85], [4.5, 1.45, 3.28], [5.84, 6.96, 3.06], [8.92, 5.27, 3.07], [7.06, 6.04, 3.89], [7.22, 7.32, 7.99], [2.27, 6.19, 2.89], [3.14, 4.69, 3.09], [3.03, 2.16, 1.87], [7.74, 2.73, 9.07], [2.8, 3.92, 1.68], [8.95, 8.21, 8.87], [0.63, 8.07, 6.06], [0.53, 4.43, 8.36], [5.9, 8.68, 3.16], [4.39, 4.56, 1.92], [5.24, 5.03, 4.66], [5.43, 2.86, 3.61], [2.04, 1.44, 8.41], [6.54, 5.59, 7.74], [3.71, 2.88, 4.0], [0.67, 2.26, 7.53], [2.99, 3.04, 5.48], [8.32, 8.97, 6.36], [5.3, 5.93, 1.73], [0.03, 0.84, 8.5], [5.88, 3.25, 7.85], [7.15, 6.98, 0.89], [4.54, 7.68, 2.15], [7.6, 0.15, 3.74], [0.7, 5.43, 1.09]], "C": [[8.73, 5.14, 5.92], [5.71, 6.89, 7.81], [5.9, 4.05, 5.62], [8.23, 5.26, 4.47], [0.82, 6.33, 2.33], [3.72, 7.51, 6.19], [0.19, 7.77, 2.27], [1.49, 3.49, 5.27], [2.47, 3.17, 3.03], [1.12, 4.87, 5.84], [5.89, 1.95, 2.46], [2.41, 2.92, 7.9], [3.53, 3.0, 6.92], [4.64, 4.26, 3.5], [6.13, 2.86, 4.98], [7.38, 0.62, 5.33], [3.29, 7.58, 8.96], [7.79, 8.79, 7.76], [1.18, 3.28, 3.72], [4.52, 8.1, 0.61], [6.8, 0.76, 2.49], [4.76, 0.21, 4.28], [5.46, 2.36, 1.1], [6.11, 7.42, 5.57], [7.69, 0.47, 1.39], [6.31, 3.21, 0.22], [0.62, 2.37, 5.97], [8.2, 1.42, 0.53], [4.81, 2.26, 7.36], [2.08, 4.15, 8.48], [2.19, 1.23, 0.93], [0.98, 8.08, 4.56], [0.22, 2.27, 3.2], [1.53, 4.12, 0.85], [5.13, 7.67, 6.69], [8.03, 3.95, 6.68], [1.89, 5.89, 6.33], [7.76, 4.71, 2.16], [6.56, 4.29, 6.89], [5.63, 7.21, 0.2], [1.34, 7.11, 7.02], [3.38, 7.2, 3.03], [6.86, 5.98, 2.17], [8.24, 8.14, 1.19], [4.15, 3.16, 1.12], [0.73, 6.98, 8.42], [7.65, 6.02, 8.68], [2.2, 8.9, 4.21], [3.35, 6.04, 6.17], [8.31, 2.83, 5.73], [5.75, 6.43, 4.53], [8.82, 8.19, 3.66], [7.19, 1.99, 5.41], [8.66, 3.34, 7.98], [2.64, 0.48, 7.33], [9.06, 5.77, 8.78]], "H": [[5.11, 6.14, 0.44], [1.22, 1.08, 1.38], [7.1, 7.17, 5.97], [5.23, 8.73, 6.99], [5.08, 0.84, 5.14], [4.72, 0.06, 0.39], [5.3, 1.44, 0.56], [0.81, 1.44, 5.45], [2.28, 9.04, 3.12], [7.58, 4.38, 4.33], [3.66, 5.43, 5.31], [3.9, 5.64, 7.04], [2.2, 0.76, 6.38], [7.96, 4.5, 1.12], [3.33, 6.49, 9.08], [6.32, 4.25, 0.54], [0.8, 4.27, 3.36], [8.35, 3.31, 4.76], [8.25, 7.34, 4.07], [2.5, 7.86, 0.57], [0.25, 2.3, 2.13], [2.17, 0.87, 4.54], [2.76, 4.98, 8.37], [3.96, 3.31, 0.07], [1.55, 6.96, 0.03], [8.26, 2.41, 3.42], [2.66, 0.26, 0.99], [0.92, 3.23, 0.99], [3.73, 7.04, 4.08], [0.86, 9.03, 8.82], [3.68, 0.7, 7.18], [1.06, 8.41, 2.05], [6.93, 0.31, 8.07], [3.83, 1.1, 2.31], [7.25, 3.83, 2.55], [4.56, 1.6, 8.17], [8.58, 6.06, 6.45], [5.19, 1.62, 6.57], [1.32, 7.04, 4.4], [0.51, 1.27, 3.49], [3.8, 4.06, 6.91]]}}, "density": {"method": "It's an input.", "g_per_cm3": 2.37}, "pressure": {"method": "The static pressure at that density, in r²SCAN+rVV10 by our DFT code.", "known_error": "It was within 1.5 GPa of VASP's in 19 films. It depends on the quench, and isn't a prediction of a deposited film's stress.", "caution": "Some of these results are doubtful; see the notes after them.", "gpa": 20.4, "notes_on_the_results": {"caution": ["At this density the quenched network is strongly compressed, so the values below aren't those of a film that is free of stress."]}}, "thermal_conductivity": {"method": "Calculated by the harmonic theory of Allen and Feldman, in r²SCAN+rVV10 without spin, by our plane-wave PAW DFT code. That relaxed the cell's atoms again at its volume, to 0.003 eV/Å, and found its force constants by perturbation theory, at 500 eV and the k-point (¼, ¼, ¼). They were interpolated to 4×4×4 wavevectors. The long-ranged forces of the Born charges are left out in this cell, where the filled and empty levels at that k-point, which may be a defect's, lie within 0.5 eV, and the levels there are smeared by 0.05 eV. A mode's diffusivity sums its couplings to the others by the heat flux, and we gave that sum's delta function a Gaussian's standard deviation of 2.4 meV, which is four spacings of the lower half of the modes. The modes have Bose–Einstein statistics, and the structure is frozen at every temperature. Anharmonicity, the long free paths of sound waves, any electrons' heat and a film's interfaces are left out.", "known_error": "It failed its check, and can read far too low. For 17 films of silicon nitride, silicon and carbon at room temperature, it gave a median 0.7 of the measured value, and 0.4 to 1.0 for eight in ten. It told them apart no better than one constant does. Hydrogenated silicon came out at a third of the measured value, and a bulk diamond-like carbon at under a tenth. Three carbon films read 0.8 to 1.5 at room temperature, and 0.4 to 0.9 at 100 K.", "cautions": ["Some of these results are doubtful; see the notes after them."], "at_300_k_w_per_m_k": 1.58, "along_x_y_and_z_at_300_k_w_per_m_k": [1.66, 1.35, 1.72], "by_temperature_w_per_m_k": {"100 K": 0.426, "150 K": 0.769, "200 K": 1.09, "250 K": 1.36, "300 K": 1.58, "400 K": 1.9, "500 K": 2.11, "600 K": 2.24}, "notes_on_the_results": {"cautions": ["In this cell, halving or doubling the Gaussian changes the value at 100 K by 23%."]}}, "run_times": ["r²SCAN+rVV10 relaxation, perturbation theory and Allen–Feldman sums in our DFT code (130 atoms): 466 s on 16 vCPUs (AMD EPYC)."]}